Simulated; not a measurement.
{"material": "amorphous SiO₂/largely crystalline HfO₂ with an oxide layer of Li, at 10.9×10¹⁴ cations/cm²", "family": "thinner and thicker dipole layers between amorphous silica and largely crystalline hafnia", "design": {"dopant": "Li", "codopant": null, "share": 50, "cations": 12}, "added_cations_1e14_per_cm2": {"Li": 10.88}, "method": "Learned potentials made this structure. NEP89 quenched the two films, and PET-MAD relaxed them, and then, with every mass set to 25 u, melted the middle of the stack at 5000 K, held it at 3200 K for 4.5 ps, cooled it to 1400 K in 9 ps and then to 100 K, and relaxed it. r²SCAN at 500 eV (PAW, Γ point, dipole correction) then relaxed it for up to 12 steps, towards 0.12 eV/Å. Atoms tagged 0 stayed where the potentials put them, and those tagged 2 moved as one body. The undoped stacks' and crystalline oxides' values were calculated beforehand in the DFT code, with the same PAW files. A threshold shift is the vacuum step of a blank, which is the same stack with a layer of HfO₂, less this stack's. The blank's layer has as many cations as this one. What HSE06 adds to the blank is taken from a blank with eight. No cell was tested for whether bonds still join the silica to the hafnia.", "check_against_measurements": "At this dose the method failed its check. With La, Al and Y, mean shifts from the blank were 0.37 V off, where predicting no shift gives 0.29, though the three came out in the measured order. From the stack with no layer, which wasn't the check's zero, they were 0.20 V off. The measured values were interpolated or scaled from other doses, and the other elements and quantities are unchecked at this one. No measured shift was compared for Li.", "limits": "There is no silicon channel, gate metal or fixed charge, and the layer was put at the interface by hand. The potentials have no explicit long-range electrostatics. PET-MAD's energies favour large dipoles more than r²SCAN's do, so it probably exaggerates differences between layers. The slab's free faces can set its gap. The melt's height is fixed by an assumed volume for each oxide, which the added thickness mostly repeats.", "note": "This is one small glass. Its step scatters from glass to glass by 0.6 to 1.2 V, depending on the layer, so only the mean of many is a prediction. A state's shares are as the DFT code divides it among the atoms, and another division would give other shares.", "zero_of_the_shifts": "The blank only adds HfO₂ to HfO₂, which should shift nothing, yet its vacuum step lies 0.41 ± 0.05 V from that of the stack with no layer, for an unknown cause. So the zero of these shifts is unsure by about that much, and those from the blank were mostly more negative than the measured ones.", "threshold_shift_of_all_cells_V": {"mean": -1.073, "standard_error": 0.085, "cells": 125, "mean_from_the_stack_with_no_layer": -0.671}, "r2SCAN": {"vacuum_step_hafnia_less_silica_eV": -0.809, "slab_gap_eV": 4.247, "highest_filled_state_shares": {"O": 0.93, "Si": 0.03, "Hf": 0.01, "Li": 0.03}, "lowest_empty_state_shares": {"O": 0.4, "Si": 0.0, "Hf": 0.6, "Li": 0.0}, "threshold_shift_V": -0.863, "largest_force_left_eV_per_angstrom": 0.09, "dopants": {"Li": {"effective_coordination_number": 3.02, "oxygen_bond_angstrom": 1.947, "share_of_its_oxygens_on_Si": 0.68, "share_of_its_oxygens_on_Hf": 0.45}}, "Si_O_Si_bridges": 40, "oxygens_on_one_Si": 16, "O_O_bonds": 0}, "structure_from_the_learned_potentials": {"cell_angstrom": [10.5, 10.5, 28.0], "elements": "O O O O O Si Si O Si Si Si Si O O O O O O Si O O O Si O Si Si O Si Si O O O O O O Si O O O O Si O O O O Si Si Si O O O Si Si Si O O O O O O O Si O O O Si O O Si Si O O Hf O O O Hf Hf O O O O Hf O O Hf O O Hf O Hf O O O Hf O O O O O Hf Hf O O O O O O O Hf O O O O O O O Hf Hf Hf Hf O O O O O Hf O O Hf Hf O O Hf Hf O O Hf Hf O Hf Hf O O Li O Li Li Li Li Li O Li Li Li Li Li Li O O O O", "tags": "000111011101001011000011101100111010001100010100101011000010011110001111122112112121112111222211122221122222211211121122211122222212112112111221111111111111111111", "positions_angstrom": [[0.65, 7.372, 8.811], [7.923, 1.244, 9.039], [8.606, 9.774, 6.026], [2.346, 3.98, 13.338], [3.118, 9.766, 10.384], [7.979, 6.665, 10.128], [7.054, 9.508, 6.469], [6.957, 6.844, 11.355], [7.843, 2.896, 9.452], [6.279, 2.31, 14.229], [3.577, 5.791, 7.401], [5.376, 7.12, 11.73], [9.646, 9.429, 8.334], [1.666, 3.479, 5.474], [8.92, 7.99, 10.302], [0.365, 2.667, 7.572], [8.962, 5.457, 10.461], [4.566, 6.111, 10.772], [6.63, 6.561, 7.204], [2.725, 1.775, 7.096], [2.504, 6.864, 6.802], [7.392, 6.573, 8.649], [4.081, 0.334, 14.054], [5.555, 0.813, 14.614], [8.879, 9.192, 14.36], [6.426, 0.661, 8.777], [5.468, 0.51, 10.084], [9.132, 4.428, 11.707], [10.016, 9.482, 6.766], [9.395, 3.806, 5.702], [8.812, 3.04, 10.838], [6.376, 3.28, 9.89], [5.324, 8.674, 11.234], [0.58, 0.2, 6.583], [8.639, 7.601, 13.775], [1.262, 1.297, 7.586], [8.175, 3.65, 8.015], [7.003, 2.709, 5.775], [7.584, 9.526, 15.314], [3.655, 3.578, 10.632], [0.353, 3.848, 6.426], [1.536, 0.612, 9.014], [5.041, 6.431, 7.493], [5.139, 3.478, 14.182], [3.737, 4.37, 6.656], [8.435, 6.028, 14.298], [5.783, 1.675, 6.085], [3.136, 2.977, 6.09], [4.264, 0.264, 12.458], [4.432, 2.27, 5.357], [1.465, 0.973, 11.734], [7.929, 3.869, 6.428], [3.31, 5.125, 10.39], [1.67, 0.011, 10.506], [6.676, 9.743, 8.042], [6.801, 7.912, 6.299], [5.627, 1.62, 7.719], [6.175, 0.134, 5.643], [8.264, 5.008, 13.0], [0.434, 5.36, 7.042], [0.163, 8.031, 6.349], [10.244, 8.512, 9.516], [0.55, 9.317, 10.641], [7.176, 2.316, 15.568], [5.06, 7.004, 13.285], [0.928, 6.899, 7.255], [2.892, 5.455, 8.833], [7.207, 5.324, 6.317], [4.545, 10.046, 11.036], [1.467, 5.221, 12.722], [2.058, 5.629, 11.262], [1.482, 6.502, 13.647], [3.276, 3.527, 15.033], [1.59, 0.035, 20.63], [10.334, 8.14, 22.64], [5.317, 4.8, 17.674], [6.812, 6.072, 17.24], [3.337, 1.451, 21.113], [1.481, 6.723, 17.066], [10.441, 1.731, 19.106], [6.839, 0.081, 22.584], [6.895, 2.229, 12.779], [10.335, 6.7, 21.116], [7.042, 6.025, 15.165], [5.174, 10.483, 17.349], [8.746, 2.731, 18.438], [5.086, 7.814, 20.826], [3.406, 7.042, 18.952], [1.57, 8.037, 18.575], [3.838, 5.483, 15.436], [5.087, 9.288, 22.215], [8.598, 5.286, 20.63], [3.336, 0.082, 22.586], [8.583, 7.812, 20.828], [3.308, 0.486, 16.682], [2.959, 9.403, 18.0], [6.778, 2.203, 18.885], [6.833, 8.14, 22.643], [5.086, 2.566, 20.823], [6.838, 5.33, 22.585], [5.087, 4.037, 22.213], [1.631, 2.87, 18.316], [10.3, 6.877, 19.04], [10.339, 5.331, 22.59], [3.337, 5.332, 22.588], [3.337, 8.142, 22.64], [8.598, 0.034, 20.63], [1.589, 5.284, 20.631], [10.339, 0.08, 22.588], [10.033, 5.7, 17.251], [8.763, 1.197, 17.208], [8.587, 2.563, 20.828], [3.325, 1.614, 19.003], [10.495, 9.338, 18.286], [4.215, 2.403, 16.729], [1.586, 7.813, 20.829], [3.176, 4.156, 18.816], [3.334, 5.605, 17.368], [3.335, 6.702, 21.115], [6.834, 6.701, 21.116], [1.587, 9.287, 22.215], [5.278, 7.535, 16.901], [7.157, 9.576, 18.232], [1.5, 1.239, 17.082], [5.091, 0.038, 20.63], [10.338, 2.89, 22.637], [8.587, 9.286, 22.215], [6.835, 2.892, 22.639], [1.589, 2.563, 20.826], [1.589, 4.036, 22.215], [8.707, 8.475, 18.73], [3.339, 2.891, 22.639], [8.618, 7.236, 17.163], [4.87, 2.986, 18.552], [6.836, 1.453, 21.114], [10.459, 4.028, 18.267], [8.866, 10.047, 12.976], [8.59, 4.036, 22.214], [5.185, 8.725, 18.444], [6.796, 7.168, 19.024], [7.006, 0.5, 16.52], [10.338, 1.45, 21.113], [5.088, 5.287, 20.629], [3.031, 1.473, 14.579], [0.287, 10.475, 12.893], [8.19, 4.598, 17.577], [4.711, 2.859, 9.263], [1.09, 0.263, 18.776], [10.356, 0.096, 16.609], [0.515, 7.469, 14.831], [8.284, 8.491, 12.033], [2.018, 4.058, 16.604], [8.231, 1.188, 12.215], [2.366, 2.639, 11.858], [5.439, 5.38, 14.309], [3.28, 6.885, 14.144], [5.819, 7.92, 14.951], [5.66, 3.154, 11.599], [3.649, 9.626, 15.028], [0.107, 4.383, 12.307], [10.288, 9.304, 15.101], [9.709, 5.68, 15.248]]}, "structure_after_r2SCAN": {"cell_angstrom": [10.5, 10.5, 28.0], "elements": "O O O O O Si Si O Si Si Si Si O O O O O O Si O O O Si O Si Si O Si Si O O O O O O Si O O O O Si O O O O Si Si Si O O O Si Si Si O O O O O O O Si O O O Si O O Si Si O O Hf O O O Hf Hf O O O O Hf O O Hf O O Hf O Hf O O O Hf O O O O O Hf Hf O O O O O O O Hf O O O O O O O Hf Hf Hf Hf O O O O O Hf O O Hf Hf O O Hf Hf O O Hf Hf O Hf Hf O O Li O Li Li Li Li Li O Li Li Li Li Li Li O O O O", "tags": "000111011101001011000011101100111010001100010100101011000010011110001111122112112121112111222211122221122222211211121122211122222212112112111221111111111111111111", "positions_angstrom": [[0.65, 7.372, 8.811], [7.923, 1.244, 9.039], [8.606, 9.774, 6.026], [2.401, 3.79, 13.233], [3.124, 9.674, 10.266], [8.034, 6.613, 10.101], [7.054, 9.508, 6.469], [7.027, 6.757, 11.342], [7.865, 2.88, 9.437], [6.4, 2.09, 14.061], [3.577, 5.791, 7.401], [5.426, 6.997, 11.632], [9.646, 9.429, 8.334], [1.666, 3.479, 5.474], [8.929, 7.963, 10.283], [0.365, 2.667, 7.572], [9.054, 5.421, 10.37], [4.681, 5.921, 10.702], [6.63, 6.561, 7.204], [2.725, 1.775, 7.096], [2.504, 6.864, 6.802], [7.392, 6.573, 8.649], [4.198, 0.097, 13.956], [5.677, 0.598, 14.476], [8.997, 9.044, 14.214], [6.426, 0.661, 8.777], [5.466, 0.455, 10.059], [9.221, 4.37, 11.602], [10.016, 9.482, 6.766], [9.395, 3.806, 5.702], [8.909, 2.995, 10.742], [6.41, 3.267, 9.906], [5.334, 8.508, 11.018], [0.58, 0.2, 6.583], [8.732, 7.46, 13.647], [1.262, 1.297, 7.586], [8.175, 3.65, 8.015], [7.003, 2.709, 5.775], [7.743, 9.379, 15.21], [3.64, 3.461, 10.522], [0.353, 3.848, 6.426], [1.536, 0.612, 9.014], [5.041, 6.431, 7.493], [5.23, 3.234, 13.918], [3.737, 4.37, 6.656], [8.515, 5.893, 14.154], [5.783, 1.675, 6.085], [3.136, 2.977, 6.09], [4.325, 0.033, 12.369], [4.432, 2.27, 5.357], [1.55, 0.872, 11.741], [7.929, 3.869, 6.428], [3.355, 5.026, 10.345], [1.704, -0.048, 10.476], [6.676, 9.743, 8.042], [6.801, 7.912, 6.299], [5.627, 1.62, 7.719], [6.175, 0.134, 5.643], [8.303, 4.878, 12.868], [0.434, 5.36, 7.042], [0.163, 8.031, 6.349], [10.243, 8.505, 9.509], [0.568, 9.285, 10.628], [7.258, 2.166, 15.421], [5.102, 6.915, 13.186], [0.928, 6.899, 7.255], [2.892, 5.455, 8.833], [7.207, 5.324, 6.317], [4.562, 9.896, 10.915], [1.561, 5.091, 12.691], [2.161, 5.574, 11.261], [1.618, 6.334, 13.658], [3.398, 3.29, 14.873], [1.72, -0.238, 20.421], [10.464, 7.868, 22.431], [5.453, 4.578, 17.52], [6.927, 5.854, 17.058], [3.467, 1.179, 20.905], [1.604, 6.506, 16.859], [10.568, 1.495, 18.91], [6.969, -0.191, 22.376], [7.051, 1.993, 12.63], [10.465, 6.427, 20.908], [7.119, 5.856, 15.0], [5.311, 10.276, 17.232], [8.884, 2.524, 18.253], [5.216, 7.542, 20.618], [3.514, 6.774, 18.767], [1.703, 7.793, 18.383], [4.003, 5.228, 15.279], [5.217, 9.015, 22.006], [8.728, 5.014, 20.422], [3.466, -0.19, 22.378], [8.713, 7.54, 20.62], [3.449, 0.265, 16.575], [3.091, 9.161, 17.85], [6.916, 1.936, 18.66], [6.963, 7.868, 22.434], [5.216, 2.293, 20.614], [6.968, 5.058, 22.377], [5.217, 3.765, 22.005], [1.75, 2.635, 18.144], [10.43, 6.628, 18.838], [10.469, 5.059, 22.381], [3.467, 5.06, 22.379], [3.467, 7.87, 22.432], [8.728, -0.238, 20.422], [1.719, 5.012, 20.422], [10.469, -0.192, 22.379], [10.155, 5.471, 17.056], [8.913, 1.021, 16.999], [8.717, 2.291, 20.619], [3.46, 1.361, 18.792], [10.626, 9.089, 18.08], [4.368, 2.198, 16.552], [1.716, 7.54, 20.621], [3.311, 3.908, 18.644], [3.456, 5.353, 17.199], [3.465, 6.43, 20.907], [6.964, 6.429, 20.908], [1.717, 9.015, 22.007], [5.401, 7.333, 16.739], [7.302, 9.35, 18.058], [1.63, 1.013, 16.912], [5.221, -0.234, 20.421], [10.469, 2.618, 22.429], [8.717, 9.014, 22.007], [6.965, 2.619, 22.43], [1.72, 2.29, 20.618], [1.719, 3.764, 22.006], [8.84, 8.238, 18.538], [3.469, 2.618, 22.431], [8.744, 7.018, 16.966], [5.012, 2.766, 18.367], [6.966, 1.181, 20.906], [10.59, 3.798, 18.061], [8.956, 9.905, 12.842], [8.72, 3.764, 22.006], [5.336, 8.509, 18.287], [6.932, 6.939, 18.836], [7.124, 0.352, 16.399], [10.468, 1.177, 20.905], [5.218, 5.015, 20.42], [3.144, 1.228, 14.475], [0.432, 10.3, 12.954], [8.319, 4.392, 17.397], [4.772, 2.847, 9.21], [1.21, 0.011, 18.572], [10.49, -0.059, 16.417], [0.636, 7.328, 14.777], [8.214, 8.423, 11.964], [2.149, 3.823, 16.434], [8.444, 1.05, 12.052], [2.424, 2.53, 11.747], [5.539, 5.189, 14.112], [3.39, 6.756, 14.123], [5.836, 7.79, 14.842], [5.725, 3.01, 11.611], [3.805, 9.373, 14.923], [0.179, 4.333, 12.228], [10.451, 9.175, 14.877], [9.796, 5.491, 15.063]]}, "run_times": ["melt and quench of 2 cells with the learned potential PET-MAD, 64 runs (162 atoms): 2,382 to 5,534 s each on 4 vCPUs (AMD EPYC, Intel Xeon).", "r²SCAN relaxation, 125 runs (162 atoms): 84 to 815 s each on 16 vCPUs (AMD EPYC, Intel Xeon).", "HSE06 single point, 4 runs (162 atoms): 413 to 590 s each on 16 vCPUs (AMD EPYC)."]}